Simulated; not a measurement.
{"formula": "K2TcI2Cl4", "space_group": "C2/m", "property": "refractive index and optical absorption", "method": {"name": "r²SCAN+rVV10 by independent particles, moved to HSE06's gap, without excitons, local fields, phonons or spin–orbit coupling", "program": "dft", "known_error": "We have no test on magnets, and in our tests on 54 other crystals with direct gaps over 1.2 eV, it missed the refractive index measured below the gap by 3% on average."}, "notes": ["In a magnet one shift for all transitions is crude, and those within an ion's own shell, which colour many such crystals, are missing. If p, d or f levels of I form a band edge, spin–orbit coupling mixes them, which can brighten a weak or forbidden transition, though not one that parity forbids.", "Spin–orbit coupling, which is left out, may change the gap and this spectrum.", "The onsets share the error of HSE06's gap. In our one test on a magnet of a 4d or 5d metal HSE06's gap was about 2 eV wider than the measured one, and in 44 magnetic insulators of 3d metals it missed by 0.7 eV on average.", "The remaining notes are on the crystal's structure and ground state.", "Without a U, the gap in r²SCAN+rVV10 of a compound with moments on an open d shell can be several times too narrow.", "With spin–orbit coupling a gap in r²SCAN+rVV10 is usually too narrow, so it needn't be nearer the real one than the gap without.", "r²SCAN+rVV10 can choose the wrong magnetic order, or give one to a crystal that really has none."], "values": {"refractive_index_at_long_wavelengths": 2.07, "electronic_permittivity": 4.28, "refractive_index_at_589_nm": 2.27, "refractive_index_at_589_nm_by_polarisation": {"along b": 2.12, "at 17° from c": 2.12, "at 52° from a": 2.55}, "birefringence_at_long_wavelengths": 0.26, "birefringence_at_589_nm": 0.43, "abbe_number": null, "onset_of_direct_absorption_at_1_per_μm_eV": 2.66, "onset_above_band_gap_eV": 0.14, "onset_of_direct_absorption_at_10_per_μm_eV": 2.71, "direct_absorption_at_589_nm_per_μm": 0, "efficiency_of_an_ideal_solar_cell_0.5_μm_thick_by_direct_absorption_percent": 9.1}, "structure": {"cell": {"a": 12.446, "b": 7.162, "c": 7.478, "beta": 124.71}, "sites": [["K", "4i", 0.2526, 0, 0.7955], ["Tc", "2a", 0, 0, 0], ["I", "4i", 0.2609, 0, 0.3308], ["Cl", "8j", 0.0369, 0.233, 0.8164]], "relaxed_in": "r²SCAN+rVV10", "starting_structure": "a calculated one from the Alexandria database"}, "ground_state": {"method": "r²SCAN+rVV10", "program": "dft", "energy_above_hull_meV_per_atom": 18, "magnetic_order": "antiferromagnetic"}, "notes_on_the_results": {"notes": ["Every transition is moved up by 0.80 eV, which makes the least direct gap 2.61 eV, as in HSE06. The band gap in HSE06 is 2.52 eV, and without phonons nothing is absorbed between the two.", "The transition across r²SCAN+rVV10's least direct gap is weak: its Kane energy 2|p|²/m is 0.01 eV, as a mean over polarisations. The first transition at that point whose mean Kane energy is 1 eV or more lies 1.54 eV higher.", "The polarisations' onsets lie close together: their spread, from where one reaches 1 per μm to where all do, is 0.02 eV.", "Up to 10 eV, the mean ε₂, smoothed by 0.1 eV, has peaks of 3.8 at 2.8 eV, 5.0 at 4.5 eV and 2.1 at 6.5 eV.", "The mean index rises by 0.3564 from 656 to 486 nm, for an Abbe number of 3.6, which doesn't count, since the crystal absorbs at or near those wavelengths.", "Sunlight (AM1.5G) offers 5.9 mA/cm² above the band gap of 2.52 eV, of which a film 500 nm thick on a mirror, with no reflection at its front, absorbs 4.5 by direct transitions. With only the radiative loss of a perfect absorber with that gap, a film's efficiency would be 9.1%."]}, "run_times": {"this_property": ["HSE06 single point with band energies (18 atoms, 18 k-points, bands at 7 k-points, spin-polarised): 98 s on 16 vCPUs (Intel Xeon).", "r²SCAN+rVV10 single point with independent-particle optics (18 atoms, 72 k-points, 36-point k-mesh for the optics, 201 bands, k·p interpolation between the k-points, spin-polarised): 1.8 min on 16 vCPUs (Intel Xeon).", "r²SCAN+rVV10 single point with independent-particle optics (18 atoms, 72 k-points, 1 k-point for the optics, 45 empty bands, spin-polarised): 52 s on 16 vCPUs (Intel Xeon).", "Together these used 69 vCPU-minutes."]}}